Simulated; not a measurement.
{"formula": "MgV2(PO4)2", "space_group": "C2/c", "property": "relaxed structure and formation energy", "method": {"name": "r²SCAN+U (U = 1 eV on V)", "program": "dft", "known_error": "On oxides and halides with a U in our tests, it missed measured formation enthalpies by 0.03 eV per atom and volumes by 1% on average. Its competing phases and elements may have used any of our builds. Put on one zero, their energies agreed within 0.13 meV per atom in nine of ten, but about one magnetic run in fifty ended in another state."}, "notes": ["A learned potential took the relaxation's first steps, and DFT finished it. No distortion of lower symmetry was looked for, except any that an order of spins or orbitals brings, so the crystal may be unstable against one.", "The hull is built from a list of measured and predicted phases of these elements, in the same method. Most of those were relaxed by a learned potential and then loosely by DFT, which in a few left the potential's cell as it was.", "The energies of the metals with a U, and of O₂, F₂ and Cl₂, each have a shift that is fitted to measured formation enthalpies.", "A label such as V1 counts that element's sites, in the structure's order.", "The formation energy is relative to hcp Mg, V's fitted energy, black P (measured enthalpies usually start from red P or else from white P, which lies higher) and O₂'s fitted energy.", "Its gap is called direct or indirect in the zone of the magnetic cell, which is twice as large as the crystal's primitive cell and folds its bands.", "In our tests on oxides, the gap in r²SCAN with a U missed measured ones by 0.5 eV on average, and was about as often too wide as too narrow.", "r²SCAN+U can choose the wrong magnetic order, or give one to a crystal that really has none."], "caution": "Some of these results are doubtful; see the notes after them.", "values": {"formation_energy_eV_per_atom": -2.561, "energy_above_hull_meV_per_atom": 67, "band_gap_eV": 2.11, "gap_is_direct": false, "least_direct_gap_eV": 2.12, "density_g_per_cm3": 3.57, "volume_Å3_per_atom": 11.3, "magnetic_order": "antiferromagnetic", "kind_of_order_is_decided_in_this_method": true, "net_moment_μB_per_formula_unit": 0.0, "dimensions_of_bonding": 3, "is_polar": false, "nearest_neighbours_Å": {"P–O": 1.52, "V–O": 2.04, "Mg–O": 2.08}, "neighbours": {"Mg": "6 O (5 at 2.08 to 2.20 and 1 at 2.53 Å) [1 more O at 2.78 Å]", "V1 and V3": "6 O at 2.06 to 2.43 Å [more O from 3.01 Å]", "V2": "6 O (2 at 2.04, 2 at 2.05 and 2 at 2.56 Å)", "P1 and P2": "4 O at 1.52 to 1.56 Å", "O1": "1 P at 1.56 Å, 1 Mg at 2.11 Å and 2 V at 2.19 and 2.56 Å", "O2": "1 P at 1.52 Å, 1 V at 2.05 Å (P–O–V 132°) and 1 Mg at 2.53 Å", "O3 and O8": "1 P at 1.54 Å, 1 V at 2.09 to 2.19 Å and 1 Mg at 2.11 to 2.20 Å", "O4": "1 P at 1.56 Å and 3 V (1 at 2.35, 1 at 2.38 and 1 at 2.43 Å)", "O5 and O6": "1 P at 1.53 to 1.54 Å and 2 V at 2.04 to 2.10 Å", "O7": "1 P at 1.53 Å and 2 Mg at 2.08 and 2.12 Å"}, "shortest_distances_of_other_pairs_Å": {"V–V": 3.23, "Mg–V": 3.55, "Mg–Mg": 3.78}, "lowest_mixture_of_other_formulas": [{"formula": "V2O(PO4)", "space_group": "I4_1/amd", "share_of_atoms": 0.615, "formation_energy_eV_per_atom": -2.524, "structure_is_from": "the Materials Project"}, {"formula": "Mg3(PO4)2", "space_group": "P2_1/c", "share_of_atoms": 0.2, "formation_energy_eV_per_atom": -2.946, "structure_is_from": "the Materials Project"}, {"formula": "Mg2P2O7", "space_group": "P2_1/c", "share_of_atoms": 0.169, "formation_energy_eV_per_atom": -2.866, "structure_is_from": "the Materials Project"}, {"formula": "P", "share_of_atoms": 0.015}], "energy_above_that_mixture_meV_per_atom": 67}, "structure": {"cell": {"a": 16.034, "b": 4.732, "c": 17.266, "beta": 116.2}, "sites": [["Mg", "8f", 0.1661, 0.1527, 0.1663], ["V", "4c", 0.25, 0.25, 0], ["V", "4e", 0, 0.1703, 0.25], ["V", "8f", 0.0898, 0.2184, 0.4603], ["P", "8f", 0.0219, 0.2942, 0.6202], ["P", "8f", 0.225, 0.2074, 0.368], ["O", "8f", 0.0431, 0.3838, 0.1361], ["O", "8f", 0.0581, 0.1383, 0.7058], ["O", "8f", 0.0737, 0.1589, 0.573], ["O", "8f", 0.0846, 0.2733, 0.9391], ["O", "8f", 0.1246, 0.2137, 0.3564], ["O", "8f", 0.2205, 0.108, 0.5517], ["O", "8f", 0.2325, 0.3292, 0.2891], ["O", "8f", 0.2343, 0.4071, 0.1118]], "relaxed_in": "r²SCAN+U (U = 1 eV on V)", "before_relaxation": {"source": "a calculated one from the Materials Project", "space_group": "C2/c", "cell": {"a": 16.332, "b": 4.795, "c": 17.576, "beta": 116.54}, "sites": [["Mg", "8f", 0.1682, 0.1638, 0.1625], ["V", "4c", 0.25, 0.25, 0], ["V", "4e", 0, 0.1637, 0.25], ["V", "8f", 0.09, 0.2177, 0.4647], ["P", "8f", 0.0218, 0.2956, 0.6191], ["P", "8f", 0.2213, 0.2133, 0.3664], ["O", "8f", 0.0429, 0.3822, 0.1294], ["O", "8f", 0.0524, 0.158, 0.7055], ["O", "8f", 0.077, 0.1481, 0.5779], ["O", "8f", 0.0833, 0.2717, 0.9442], ["O", "8f", 0.123, 0.2165, 0.3581], ["O", "8f", 0.2222, 0.101, 0.5545], ["O", "8f", 0.2268, 0.3341, 0.2871], ["O", "8f", 0.2371, 0.4152, 0.1129]]}}, "notes_on_the_results": {"notes": ["Through its 6 O, Mg shares edges with 1 V and 1 P, and corners with 2 Mg (Mg–O–Mg 129°), 3 V and 4 P. Through its 6 O, V1 shares edges with 2 V, and corners with 2 Mg, 2 V (V–O–V 91°) and 6 P. Through its 6 O, V2 shares edges with 2 Mg and 2 V, and corners with 6 P. Through its 6 O, V3 shares edges with 2 V and 1 P, and corners with 2 Mg, 3 V (V–O–V 91 to 164°) and 4 P. Through its 4 O, P1 shares edges with 1 Mg and 1 V, and corners with 1 Mg and 5 V. Through its 4 O, P2 shares corners with 3 Mg and 5 V.", "No other structure of this formula was found to lie lower.", "Occupations of the d shells' natural orbitals, out of 1 for each spin, with U = 1 eV on V: V1, majority 0.99, 0.98, 0.97, 0.15, 0.09 and minority 0.13, 0.08, 0.04, 0.03 × 2; V2, majority 0.99 × 2, 0.98, 0.14, 0.11 and minority 0.12, 0.09, 0.04 × 2, 0.03; V3, majority 0.99, 0.98 × 2, 0.15, 0.11 and minority 0.13, 0.09, 0.04, 0.03 × 2.", "The electrons with a U may settle in several states, and this is the lowest that a search found in this cell."]}, "run_times": {"relaxation_and_ground_state": ["The learned potential PET-OMat, first guess at the structure, which DFT may not use (52 atoms): 15 s on 4 vCPUs (AMD EPYC).", "r²SCAN+U single point, 51 runs (spin-polarised): from 9 s (52 atoms, 15 k-points, light settings) to 81 s (104 atoms, 50 k-points) on 16 vCPUs, summing to 19 min.", "r²SCAN+U single point (52 atoms, 15 k-points, light settings): 21 s on 4 vCPUs (AMD EPYC).", "r²SCAN+U search for the lowest filling of the orbitals (52 atoms, 5 k-points, spin-polarised, light settings): 2.4 min on 4 vCPUs (AMD EPYC).", "r²SCAN+U search for the lowest filling of the orbitals (104 atoms, 3 k-points, spin-polarised, light settings): 37 s on 16 vCPUs (AMD EPYC).", "r²SCAN+U relaxation, 3 runs (spin-polarised, 6 steps): from 30 s (52 atoms, 25 k-points) to 3.1 min (104 atoms, 15 k-points) on 16 vCPUs, summing to 4.2 min.", "r²SCAN+U single point with band energies, 2 runs (104 atoms, 50 k-points, spin-polarised): 2.2 min (bands at 10 k-points) and 2.8 min (bands at 33 k-points) on 16 vCPUs (AMD EPYC).", "Together these used 7.8 vCPU-hours."]}}